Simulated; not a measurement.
{"formula": "SrIr6In12", "space_group": "R-3m", "property": "Bader charges", "method": {"name": "r²SCAN, with Bader's analysis of the density", "program": "our DFT code", "known_error": "In our tests on over 100 crystals, our DFT code's and VASP's mean charges of an element differed by 0.01 e in the median, and by about 0.3 e at most, in perchlorates, where our DFT code's match a calculation with all the electrons."}, "notes": ["Sites are numbered by element in the order of the structure's list, and are given only where an element's atoms differ by 0.05 e or more.", "A Bader charge is not an oxidation state: in a salt it's usually smaller, and in an alloy it also counts how the atoms share the space.", "Our own script averages the atoms' charges, and gives any maximum of the density on a bond between two like atoms of a non-metal or metalloid to those atoms.", "Electrons between the atoms, as in an electride, count as an atom's unless the density has a maximum there.", "The values leave out spin–orbit coupling."], "structure": {"cell": {"a": 12.473, "c": 9.193}, "sites": [["Sr", "3a", 0, 0, 0], ["Ir", "18h", 0.139, 0.861, 0.594], ["In", "18g", 0.3787, 0, 0.5], ["In", "18h", 0.0887, 0.9113, 0.3266]], "relaxed_in": "r²SCAN", "starting_structure": "a calculated one from the Alexandria database"}, "values": {"mean_charges_e": {"Sr": 1.46, "Ir": -1.25, "In": 0.5}, "charges_of_unlike_sites_e": {"In1": 0.59, "In2": 0.41}, "mean_basin_volumes_Å3": {"Sr": 23.4, "Ir": 24.9, "In": 20.0}}, "ground_state": {"method": "r²SCAN", "program": "our DFT code", "energy_above_hull_meV_per_atom": 70, "magnetic_order": "none"}, "run_times": {"this_property": ["Our DFT code, r²SCAN single point with Bader charges (19 atoms, 208 k-points): 28 s on 16 vCPUs (Intel Xeon)."]}}